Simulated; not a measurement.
{"what": "The passage of one In atom through monolayer 1H-MoTe₂ with one Te vacancy in the upper face.", "series": ["Metals through monolayer 1H-MoTe₂ with one Te vacancy in the upper face (the metal changes)", "In through openings in monolayer 1H-MoTe₂ (the opening changes)", "In through sheets with one chalcogen vacancy in the upper face (the sheet changes)"], "method": "Plane-wave PAW DFT in our DFT code, with a smooth cutoff about 450 eV, Gaussian smearing of 0.01 eV, a dipole correction and a search for lower electronic states at each minimum and top. Structures, and every value that names no other method, are from r²SCAN+rVV10 on Γ alone, at its own lattice constant. The values of HSE06+rVV10, rev-vdW-DF2, RPBE are single points at those structures, and not their own minima or saddles. HSE06's rVV10 has our DFT code's own fitted damping. RPBE has no dispersion. Each value under energies includes the change that r²SCAN+rVV10 gave on a Γ-centred 3×3 k-mesh. The periodic cell is neutral, with one guest, and the sheet free-standing, with no substrate, metal film or field. Energies are static, with no zero-point or thermal terms, and with collinear spin and no spin–orbit coupling.", "search": "The learned potential PET-MAD-S 1.6 proposed the structures: it dropped the atom on up to ten spots of each face (or of one, where they're alike) and put it at 16 random places in the sheet, all within 2.6 Å of the defect's middle, and relaxed 14 ways through, of which 3 had their minima relaxed in DFT. The minima and tops given here were then relaxed in r²SCAN+rVV10, with every atom free and the cell fixed, the tops by a climbing elastic band. The atom was also dropped into the widest channel in r²SCAN+rVV10 itself. The path is the lowest over all those hops, which may be joined through copies by symmetry. Hops that looked far lower than the highest weren't climbed. No path was tried on which the atom stays behind in place of one of the sheet's, so a lower route may exist.", "lab_check": "The barriers are unchecked, as we found no measured one for a metal's passage through a known opening. Against related measurements, mostly on supported sheets or bulk crystals, r²SCAN+rVV10 missed two of our marks. Taking a top under the free atom's energy plus 0.3 eV as passable, it gave 4 of 5 reported outcomes (3 of them inferred with DFT's help), but not the only one that was blocked, Au at bilayer silica. For K on graphene it gave a binding 46% (0.46 eV) stronger, and a height just over 7% lower, than those on graphite, against marks of 25% and 7%. It met our marks on 6 bond lengths in graphene's holes (1.2% off on average; 4 are EXAFS fits of N-doped carbon powders) and on adatoms' sites and magnetism (5 of 6 right, but not Co's site).", "known_errors": "The search can miss a lower path or minimum. A second one, with other random starts and twice the effort, moved 5 of 58 random cases' barriers by over 0.1 eV: one down by 0.4 eV (53%), and four up by 8 to 14%. Another learned potential led DFT to a barrier over 0.1 eV lower in 2 of 27 (by 4 to 5%), and to such a deeper minimum in 1 of 28 (by 7% of its binding). Cells about twice as large moved 10 barriers by 0.05 eV on average (1.5% of their mean, but 45% of the smallest), and their binding energies by up to 7%, though the cases that depend most on the k-mesh weren't among them. In 4 cases VASP, on the same structures, differed by up to 0.02 eV in the barrier (at most 8%) and up to 0.13 eV in the binding energy (29% of that one).", "definitions": "A minimum counts if the guest has pulled none of the sheet's atoms from its place and lies within 3.4 Å of the defect's axis, or else only where no other was found. A landing is the lowest such one that an atom dropped from that side relaxed into, which can lie within the sheet, or at which the proposed paths stopped at over 2.3 Å from the middle on that side, if the way from there has the same top. A barrier is the path's top over that landing, so it leaves out the energy to get away again afterwards. The binding energy is the free atom's and the empty sheet's, less that of the deepest minimum that counts, which needn't lie on the path. A height is over the sheet's middle plane, as that lies about the atom. The solid metal is tetragonal In.", "empty_sheet": {"cell": "Mo21Te41", "unstrained_lattice_constant_A": 3.54, "faces_are_alike": false, "widest_straight_channel_radius_to_the_nuclei_A": 1.93, "cell_moment_muB": {"r²SCAN+rVV10": 0.0, "HSE06+rVV10": 0.0, "rev-vdW-DF2": 0.0, "RPBE": 0.0}, "highest_filled_and_lowest_empty_level_from_the_upper_vacuum_eV": {"r²SCAN+rVV10": [-5.1, -4.12], "HSE06+rVV10": [-5.35, -3.97]}, "about": "This is the lowest form that was found from starts near the plain cut. One whose atoms have hopped to other sites could be lower.", "largest_move_as_the_opening_relaxed_A": 0.22}, "free_atom_moment_muB": {"r²SCAN+rVV10": 1.0, "HSE06+rVV10": 1.0, "rev-vdW-DF2": 1.0, "RPBE": 1.0}, "outcome": "In r²SCAN+rVV10 the cell's moment is 3 μB at the upper landing and 1 at the top, so the barrier assumes that the spin changes freely on the way.", "energies": {"barrier_from_above_eV": {"r²SCAN+rVV10": 3.7, "HSE06+rVV10": 3.93, "rev-vdW-DF2": 3.49, "RPBE": 3.36}, "barrier_from_below_eV": {"r²SCAN+rVV10": 2.64, "HSE06+rVV10": 2.76, "rev-vdW-DF2": 2.69, "RPBE": 2.75}, "binding_energy_eV": {"r²SCAN+rVV10": 2.88, "HSE06+rVV10": 3.32, "rev-vdW-DF2": 2.36, "RPBE": 1.68}, "top_over_the_free_atom_eV": {"r²SCAN+rVV10": 0.82, "HSE06+rVV10": 0.61, "rev-vdW-DF2": 1.13, "RPBE": 1.68}, "deepest_minimum_over_the_solid_metal_eV": {"r²SCAN+rVV10": -0.23}, "top_over_the_solid_metal_eV": {"r²SCAN+rVV10": 3.47}, "deepest_minimum_over_an_adatom_on_the_perfect_sheet_eV": {"r²SCAN+rVV10": -1.61, "HSE06+rVV10": -1.87, "rev-vdW-DF2": -1.21, "RPBE": -1.08}, "top_over_an_adatom_on_the_perfect_sheet_eV": {"r²SCAN+rVV10": 2.09, "HSE06+rVV10": 2.06, "rev-vdW-DF2": 2.28, "RPBE": 2.28}}, "agreement": {"barrier_from_above": "The 4 functionals span 0.57 eV (15% of r²SCAN+rVV10's value), and agree on the sign.", "binding_energy": "The 4 functionals span 1.64 eV (57% of r²SCAN+rVV10's value), and agree on the sign.", "top_over_the_free_atom": "The 4 functionals span 1.07 eV (130% of r²SCAN+rVV10's value), and agree on the sign."}, "rates": {"about": "log₁₀ of the passages a second of an atom at the upper landing, by Arrhenius's law with an assumed, and not calculated, attempt frequency of 10¹³ per second. It leaves out getting away on the far side, and the atom's leaving by easier ways.", "at_100_C": {"r²SCAN+rVV10": -37.0, "HSE06+rVV10": -40.1, "rev-vdW-DF2": -34.1, "RPBE": -32.4, "spread_in_decades": 7.7}, "at_400_C": {"r²SCAN+rVV10": -14.7, "HSE06+rVV10": -16.4, "rev-vdW-DF2": -13.1, "RPBE": -12.2, "spread_in_decades": 4.3}}, "landing_from_above": {"height_A": 2.1, "nearest_neighbours_A": {"Mo": [2.94, 2.94, 2.94]}, "guest_hirshfeld_moment_muB": 0.71, "guest_bader_charge_e": 0.29, "largest_move_of_a_sheet_atom_A": 0.18, "cell_moment_muB": {"r²SCAN+rVV10": 3.0, "HSE06+rVV10": 3.0, "rev-vdW-DF2": 3.0, "RPBE": 3.0}, "highest_filled_and_lowest_empty_level_from_the_upper_vacuum_eV": {"r²SCAN+rVV10": [-5.04, -4.18], "HSE06+rVV10": [-5.29, -4.05]}}, "landing_from_below": {"height_A": -4.09, "nearest_neighbours_A": {"Te": [3.12, 3.12, 3.15]}, "guest_hirshfeld_moment_muB": 0.01, "guest_bader_charge_e": 0.56, "largest_move_of_a_sheet_atom_A": 0.16, "cell_moment_muB": {"r²SCAN+rVV10": 1.0, "HSE06+rVV10": 1.0, "rev-vdW-DF2": 1.0, "RPBE": 1.0}, "highest_filled_and_lowest_empty_level_from_the_upper_vacuum_eV": {"r²SCAN+rVV10": [-4.77, -4.06], "HSE06+rVV10": [-5.23, -3.96]}}, "top_of_the_path": {"height_A": -1.55, "nearest_neighbours_A": {"Mo": [2.56, 2.91, 2.91], "Te": [2.59]}, "guest_hirshfeld_moment_muB": 0.01, "guest_bader_charge_e": 0.32, "sheet_bonds_opened": ["Mo–Te from 2.68 to 3.46 Å", "Mo–Te from 2.68 to 5.15 Å", "Mo–Te from 2.68 to 3.47 Å"], "largest_move_of_a_sheet_atom_A": 1.73, "cell_moment_muB": {"r²SCAN+rVV10": 1.0, "HSE06+rVV10": 1.0, "rev-vdW-DF2": 1.0, "RPBE": 1.0}, "highest_filled_and_lowest_empty_level_from_the_upper_vacuum_eV": {"r²SCAN+rVV10": [-4.92, -4.37], "HSE06+rVV10": [-5.17, -4.31]}, "energy_of_bending_the_sheet_alone_eV": 4.94}, "path": {"about": "From above to below, in r²SCAN+rVV10, without the finer mesh. Energies count from the landing from above, and the images' include the smearing's entropy.", "steps": [{"minimum_eV": 0.0, "height_A": 2.1, "nearest_neighbours_A": {"Mo": [2.94, 2.94, 2.94]}}, {"hop": "climbed", "top_eV": 3.66, "images_height_A": [2.1, 1.72, 1.52, 1.17, 0.33, -0.54, -1.55, -2.07, -2.4], "images_eV": [0.0, 1.05, 1.09, 1.25, 1.11, 2.11, 3.66, 2.89, 2.17], "images_cell_moment_muB": [3.0, 3.0, 1.0, 1.0, 1.0, 1.0, 1.0, 1.0, 1.0], "its_dips_relaxed": [{"minimum_eV": 1.0, "height_A": 0.54, "nearest_neighbours_A": {"Mo": [2.74, 2.76, 2.94], "Te": [2.93]}}]}, {"minimum_eV": 2.17, "height_A": -2.4, "nearest_neighbours_A": {"Te": [2.55], "Mo": [2.87, 2.95, 2.96]}}, {"hop": "climbed", "top_eV": 3.56, "images_height_A": [-2.4, -2.41, -2.86, -3.6, -4.36, -4.62, -4.34, -4.27, -4.09], "images_eV": [2.17, 2.27, 3.26, 3.36, 3.56, 3.46, 1.92, 1.19, 1.03], "images_cell_moment_muB": [1.0, 1.0, 1.0, 1.0, 1.0, 1.0, 1.0, 1.0, 1.0]}, {"minimum_eV": 1.03, "height_A": -4.09, "nearest_neighbours_A": {"Te": [3.12, 3.12, 3.15]}}], "crosses_this_far_from_the_axis_A": 1.0, "higher_paths_tops_eV": [3.94]}, "structures": {"about": "Cartesian positions in Å, from r²SCAN+rVV10, of the guest and of 24 of the sheet's atoms about its way.", "cell": [[15.928, 3.065, 0.0], [-10.619, 12.261, 0.0], [0.0, 0.0, 18.0]], "empty": ["Mo -1.62 0.94 -0.09", "Te 0.00 0.00 -2.02", "Mo -3.53 4.06 0.01", "Te -1.71 2.95 1.76", "Te -1.78 3.03 -1.82", "Mo 3.49 -2.02 -0.03", "Mo 1.62 0.93 -0.09", "Te 3.41 0.00 1.76", "Te 3.51 0.03 -1.82", "Mo 0.00 4.03 -0.03", "Te 1.71 2.94 1.76", "Te 1.78 3.02 -1.81", "Mo 5.28 1.02 0.01", "Mo 3.53 4.06 0.02", "Te 5.30 3.05 1.82", "Mo -3.49 -2.02 -0.03", "Te -1.70 -2.95 1.76", "Te -1.73 -3.06 -1.82", "Te -3.40 0.01 1.76", "Te -3.51 0.03 -1.81", "Mo 1.75 -5.08 0.02", "Mo -0.01 -1.87 -0.09", "Te 1.69 -2.94 1.76", "Te 1.72 -3.06 -1.81"], "landing_from_above": ["In 0.00 0.00 2.05", "Mo -1.76 1.02 -0.07", "Te 0.00 0.00 -1.84", "Mo -3.52 4.08 0.01", "Te -1.74 3.02 1.79", "Te -1.78 3.08 -1.83", "Mo 3.51 -2.03 -0.01", "Mo 1.77 1.02 -0.07", "Te 3.49 0.00 1.79", "Te 3.55 0.00 -1.83", "Mo 0.00 4.05 -0.01", "Te 1.75 3.02 1.79", "Te 1.78 3.07 -1.83", "Mo 5.30 1.01 0.01", "Mo 3.52 4.08 0.01", "Te 5.30 3.06 1.80", "Mo -3.51 -2.03 -0.01", "Te -1.75 -3.02 1.79", "Te -1.78 -3.08 -1.83", "Te -3.49 0.00 1.79", "Te -3.55 0.00 -1.83", "Mo 1.77 -5.09 0.01", "Mo 0.00 -2.04 -0.07", "Te 1.74 -3.02 1.79", "Te 1.77 -3.08 -1.83"], "landing_from_below": ["In 1.85 1.02 -4.19", "Mo -1.67 0.99 -0.09", "Te -0.02 -0.04 -1.93", "Mo -3.51 4.07 0.02", "Te -1.71 2.97 1.78", "Te -1.79 3.06 -1.84", "Mo 3.51 -2.07 -0.02", "Mo 1.69 1.06 -0.16", "Te 3.40 0.02 1.71", "Te 3.57 -0.02 -1.81", "Mo -0.02 4.06 -0.03", "Te 1.71 2.98 1.75", "Te 1.78 3.14 -1.85", "Mo 5.31 1.04 0.00", "Mo 3.53 4.08 0.00", "Te 5.29 3.06 1.81", "Mo -3.49 -2.02 -0.02", "Te -1.72 -2.98 1.78", "Te -1.78 -3.10 -1.85", "Te -3.40 0.01 1.77", "Te -3.53 0.02 -1.81", "Mo 1.76 -5.10 0.01", "Mo -0.03 -2.03 -0.13", "Te 1.69 -2.98 1.76", "Te 1.77 -3.10 -1.84"], "top_of_the_path": ["In 0.73 0.42 -1.61", "Mo -1.87 0.55 -0.30", "Te -0.86 -0.48 -3.44", "Mo -3.47 4.04 0.02", "Te -1.65 2.66 1.59", "Te -1.72 2.91 -1.78", "Mo 3.53 -1.88 0.01", "Mo 2.41 1.39 0.06", "Te 3.66 0.00 1.97", "Te 3.79 0.02 -1.87", "Mo 0.13 3.98 0.02", "Te 1.83 3.16 1.98", "Te 1.93 3.28 -1.86", "Mo 5.42 0.92 0.10", "Mo 3.52 4.25 0.12", "Te 5.33 3.08 1.84", "Mo -3.60 -2.09 -0.13", "Te -1.81 -2.95 1.74", "Te -1.96 -3.26 -1.97", "Te -3.46 -0.10 1.73", "Te -3.81 -0.07 -1.96", "Mo 1.78 -5.00 0.03", "Mo -0.46 -1.88 -0.30", "Te 1.49 -2.73 1.58", "Te 1.67 -2.94 -1.78"]}, "run_times": ["relaxation with r²SCAN+rVV10 in our DFT code (3 atoms): 9 s on 8 vCPUs (AMD EPYC).", "starting structures, relaxed by the learned potential PET-MAD-S 1.6 (62 atoms): 33 s on 4 vCPUs (AMD EPYC).", "r²SCAN+rVV10 relaxations in our DFT code, with searches for lower electronic states, 26 runs (62 to 63 atoms): 121 to 1,632 s each on 16 vCPUs (AMD EPYC, Intel Xeon).", "a search for resting places and paths, by the learned potential PET-MAD-S 1.6 (63 atoms): 1,218 s on 8 vCPUs (AMD EPYC).", "r²SCAN+rVV10 climbing elastic band in our DFT code, with a search for lower electronic states at its top, 4 runs (63 atoms): 1,972 to 5,307 s each on 16 vCPUs (AMD EPYC, Intel Xeon).", "single points in our DFT code, with searches for lower electronic states, by r²SCAN+rVV10, rev-vdW-DF2, RPBE, 5 runs (1 to 63 atoms): 237 to 3,349 s each on 16 vCPUs (AMD EPYC, Intel Xeon).", "HSE06+rVV10 single point in our DFT code, started from r²SCAN+rVV10's, with searches for lower electronic states, 4 runs (1 to 63 atoms): 30 to 59 s each on one H100.", "single points in our DFT code, with searches for lower electronic states, by r²SCAN+rVV10 (62 atoms): 1,303 s on 16 vCPUs (Intel Xeon).", "HSE06+rVV10 single point in our DFT code, started from r²SCAN+rVV10's, with searches for lower electronic states (62 atoms): 49 s on one H200.", "r²SCAN+rVV10 relaxation of the solid metal in our DFT code (1 atoms): 17 s on 8 vCPUs (AMD EPYC)."]}